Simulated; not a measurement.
{"material": "amorphous Sc₀.₉Ta₀.₁O₁.₆ on GaN", "family": "amorphous insulators on GaN and silicon carbide", "design": {"channel": "GaN", "host": "Sc", "guest": "Ta", "share": 0.1, "nitrogen": 0}, "what": "one periodic stack of amorphous Sc₀.₉Ta₀.₁O₁.₆ and GaN(0001), with two interfaces", "formula": "Ga120Sc38Ta4H18N120O76", "method": "Quenched from the melt with the learned potential PET-MAD, and partly relaxed in r²SCAN with the channel's inner planes held. The barriers use this stack's line-up, HSE06 edges for the channel, and dielectric-dependent PBE0 edges for the vibrating glass. The channel is two mirrored halves, whose backs are capped with hydrogen and face each other across a gap.", "check_against_measurements": {"summary": "Barriers for holes were compared with 18 photoemission values from three groups, mostly of simple oxides on GaN. A change of insulator within one group's values was 0.63 eV off, against 1.03 eV for predicting no change, but among the metal oxides alone it was hardly better than predicting no change. Barriers for electrons failed the same check (1.6 eV off, no better than no change), and oxynitrides, the interface's own dipole and the other properties are unchecked.", "properties": {"barrier for holes": {"bar": "missed, with an error in a change of 0.63 eV, where 0.5 was allowed and predicting no change gives 1.03", "least_change_taken_as_resolved": "0.65 eV"}}, "failed": {"barrier for electrons": "an error in a change of 1.63 eV, against a bar of 0.50 and 1.60 for predicting no change"}}, "known_limit": "Against 12 measured cases on GaN and SiC, ten of this method's conduction edges were within about 0.8 eV, as often high as low. MgO's was about 3 eV too low, and that of an oxide of Al and Ti 1.5 eV too high. So a change in the barrier for electrons between insulators was no better than predicting none.", "caveats": ["By our own rule, a cell is partly crystallised if its cations' strongest Bragg peak is over half a perfect crystal's. Glassy ones have 0.15 to 0.4 of it, and some lie between.", "The hybrid's gaps of these glasses can miss those of real films by about 2 eV either way. Silica's is 9.9 eV against a measured 8.9 (Afanas'ev and Stesmans, 2000), and MgO's barriers on GaN are 2.3 eV for holes and 0.1 for electrons, against a measured 1.2 and 2.8 (Supardan and colleagues, 2019)."], "quench_ps": 13.8, "partly_crystallised": false, "strongest_bragg_peak_of_the_cations": 0.267, "barriers_ev": {"electrons": 1.623, "holes": 0.974}, "r2scan_gap_at_one_k_point_ev": 2.194, "largest_force_left_ev_angstrom": 0.066, "structure_from_learned_potential": {"lattice_angstrom": [[9.567, 5.524, 0.0], [-9.567, 5.524, 0.0], [0.0, 0.0, 44.397]], "sites_fractional": [["Ga", 0.9996, 0.5028, 0.6251], ["Ga", 0.1731, 0.8559, 0.632], ["Ga", 0.9982, 0.003, 0.6338], ["Ga", 0.1672, 0.3356, 0.6337], ["Ga", 0.3377, 0.6687, 0.6348], ["Ga", 0.3231, 0.1494, 0.6306], ["Ga", 0.4949, 0.4973, 0.6319], ["Ga", 0.6667, 0.8312, 0.6332], ["Ga", 0.5035, 0.998, 0.6308], ["Ga", 0.6582, 0.3291, 0.631], ["Ga", 0.8267, 0.6629, 0.6328], ["Ga", 0.8275, 0.1668, 0.6315], ["N", 0.1685, 0.676, 0.6215], ["N", 0.3426, 0.9984, 0.614], ["N", 0.1637, 0.1682, 0.6182], ["N", 0.3288, 0.5007, 0.618], ["N", 0.5004, 0.8294, 0.6175], ["N", 0.489, 0.3262, 0.6177], ["N", 0.6627, 0.6633, 0.6173], ["N", 0.8318, 0.0012, 0.618], ["N", 0.6657, 0.1682, 0.6162], ["N", 0.8298, 0.4982, 0.6175], ["N", 0.9952, 0.833, 0.6189], ["N", 0.0003, 0.3349, 0.6178], ["Ga", 0.1698, 0.6703, 0.5738], ["Ga", 0.3352, 0.0003, 0.5717], ["Ga", 0.166, 0.1669, 0.5739], ["Ga", 0.3328, 0.5001, 0.574], ["Ga", 0.5006, 0.8328, 0.5738], ["Ga", 0.498, 0.3323, 0.5736], ["Ga", 0.6658, 0.6667, 0.5737], ["Ga", 0.8329, 0.9994, 0.574], ["Ga", 0.6662, 0.1664, 0.573], ["Ga", 0.8312, 0.4999, 0.5728], ["Ga", 0.9989, 0.8335, 0.5742], ["Ga", 0.0002, 0.3315, 0.573], ["N", 0.0, 0.5, 0.5591], ["N", 0.1667, 0.8333, 0.5591], ["N", 0.0, 0.0, 0.5591], ["N", 0.1667, 0.3333, 0.5591], ["N", 0.3333, 0.6667, 0.5591], ["N", 0.3333, 0.1667, 0.5591], ["N", 0.5, 0.5, 0.5591], ["N", 0.6667, 0.8333, 0.5591], ["N", 0.5, 0.0, 0.5591], ["N", 0.6667, 0.3333, 0.5591], ["N", 0.8333, 0.6667, 0.5591], ["N", 0.8333, 0.1667, 0.5591], ["Ga", 0.0, 0.5, 0.515], ["Ga", 0.1667, 0.8333, 0.515], ["Ga", 0.0, 0.0, 0.515], ["Ga", 0.1667, 0.3333, 0.515], ["Ga", 0.3333, 0.6667, 0.515], ["Ga", 0.3333, 0.1667, 0.515], ["Ga", 0.5, 0.5, 0.515], ["Ga", 0.6667, 0.8333, 0.515], ["Ga", 0.5, 0.0, 0.515], ["Ga", 0.6667, 0.3333, 0.515], ["Ga", 0.8333, 0.6667, 0.515], ["Ga", 0.8333, 0.1667, 0.515], ["N", 0.1667, 0.6667, 0.5006], ["N", 0.3333, 1.0, 0.5006], ["N", 0.1667, 0.1667, 0.5006], ["N", 0.3333, 0.5, 0.5006], ["N", 0.5, 0.8333, 0.5006], ["N", 0.5, 0.3333, 0.5006], ["N", 0.6667, 0.6667, 0.5006], ["N", 0.8333, 1.0, 0.5006], ["N", 0.6667, 0.1667, 0.5006], ["N", 0.8333, 0.5, 0.5006], ["N", 0.0, 0.8333, 0.5006], ["N", 1.0, 0.3333, 0.5006], ["Ga", 0.1667, 0.6667, 0.4565], ["Ga", 0.3333, 1.0, 0.4565], ["Ga", 0.1667, 0.1667, 0.4565], ["Ga", 0.3333, 0.5, 0.4565], ["Ga", 0.5, 0.8333, 0.4565], ["Ga", 0.5, 0.3333, 0.4565], ["Ga", 0.6667, 0.6667, 0.4565], ["Ga", 0.8333, 1.0, 0.4565], ["Ga", 0.6667, 0.1667, 0.4565], ["Ga", 0.8333, 0.5, 0.4565], ["Ga", 0.0, 0.8333, 0.4565], ["Ga", 1.0, 0.3333, 0.4565], ["N", 0.0, 0.5, 0.4421], ["N", 0.1667, 0.8333, 0.4421], ["N", 0.0, 0.0, 0.4421], ["N", 0.1667, 0.3333, 0.4421], ["N", 0.3333, 0.6667, 0.4421], ["N", 0.3333, 0.1667, 0.4421], ["N", 0.5, 0.5, 0.4421], ["N", 0.6667, 0.8333, 0.4421], ["N", 0.5, 0.0, 0.4421], ["N", 0.6667, 0.3333, 0.4421], ["N", 0.8333, 0.6667, 0.4421], ["N", 0.8333, 0.1667, 0.4421], ["Ga", 0.0, 0.5, 0.398], ["Ga", 0.1667, 0.8333, 0.398], ["Ga", 0.0, 0.0, 0.398], ["Ga", 0.1667, 0.3333, 0.398], ["Ga", 0.3333, 0.6667, 0.398], ["Ga", 0.3333, 0.1667, 0.398], ["Ga", 0.5, 0.5, 0.398], ["Ga", 0.6667, 0.8333, 0.398], ["Ga", 0.5, 0.0, 0.398], ["Ga", 0.6667, 0.3333, 0.398], ["Ga", 0.8333, 0.6667, 0.398], ["Ga", 0.8333, 0.1667, 0.398], ["N", 0.1667, 0.6667, 0.3836], ["N", 0.3333, 1.0, 0.3836], ["N", 0.1667, 0.1667, 0.3836], ["N", 0.3333, 0.5, 0.3836], ["N", 0.5, 0.8333, 0.3836], ["N", 0.5, 0.3333, 0.3836], ["N", 0.6667, 0.6667, 0.3836], ["N", 0.8333, 1.0, 0.3836], ["N", 0.6667, 0.1667, 0.3836], ["N", 0.8333, 0.5, 0.3836], ["N", 0.0, 0.8333, 0.3836], ["N", 1.0, 0.3333, 0.3836], ["H", 0.3333, 1.0, 0.3606], ["H", 0.1667, 0.1667, 0.3606], ["H", 0.3333, 0.5, 0.3606], ["H", 0.5, 0.8333, 0.3606], ["H", 0.6667, 0.6667, 0.3606], ["H", 0.6667, 0.1667, 0.3606], ["H", 0.8333, 0.5, 0.3606], ["H", 0.0, 0.8333, 0.3606], ["H", 1.0, 0.3333, 0.3606], ["Ga", 0.0033, 0.498, 0.9992], ["Ga", 0.1697, 0.8315, 0.0008], ["Ga", 0.0037, 0.9997, 0.0014], ["Ga", 0.1709, 0.332, 0.0014], ["Ga", 0.3382, 0.6651, 0.9992], ["Ga", 0.332, 0.1637, 0.0002], ["Ga", 0.5035, 0.4955, 0.0004], ["Ga", 0.6688, 0.8304, 0.9999], ["Ga", 0.501, 0.9985, 0.9987], ["Ga", 0.6696, 0.3301, 0.0005], ["Ga", 0.8385, 0.6681, 0.9993], ["Ga", 0.8347, 0.161, 0.9989], ["N", 0.1704, 0.6636, 0.014], ["N", 0.3359, 0.9992, 0.0145], ["N", 0.168, 0.1655, 0.0157], ["N", 0.3383, 0.5002, 0.0146], ["N", 0.5023, 0.8324, 0.0138], ["N", 0.5025, 0.3294, 0.0146], ["N", 0.6701, 0.6642, 0.0142], ["N", 0.8346, 0.9963, 0.0147], ["N", 0.6689, 0.1635, 0.014], ["N", 0.8364, 0.4989, 0.0138], ["N", 0.0036, 0.8327, 0.015], ["N", 0.0001, 0.3297, 0.0138], ["Ga", 0.1672, 0.666, 0.0582], ["Ga", 0.3341, 0.0002, 0.0583], ["Ga", 0.167, 0.1665, 0.059], ["Ga", 0.3343, 0.5005, 0.0585], ["Ga", 0.5003, 0.8334, 0.058], ["Ga", 0.5003, 0.3328, 0.0585], ["Ga", 0.6675, 0.6665, 0.0582], ["Ga", 0.8334, 0.9997, 0.0584], ["Ga", 0.6669, 0.1659, 0.058], ["Ga", 0.8339, 0.5001, 0.058], ["Ga", 0.0003, 0.8331, 0.0586], ["Ga", 0.9995, 0.3326, 0.058], ["N", 0.0, 0.5, 0.0729], ["N", 0.1667, 0.8333, 0.0729], ["N", 0.0, 0.0, 0.0729], ["N", 0.1667, 0.3333, 0.0729], ["N", 0.3333, 0.6667, 0.0729], ["N", 0.3333, 0.1667, 0.0729], ["N", 0.5, 0.5, 0.0729], ["N", 0.6667, 0.8333, 0.0729], ["N", 0.5, 0.0, 0.0729], ["N", 0.6667, 0.3333, 0.0729], ["N", 0.8333, 0.6667, 0.0729], ["N", 0.8333, 0.1667, 0.0729], ["Ga", 0.0, 0.5, 0.117], ["Ga", 0.1667, 0.8333, 0.117], ["Ga", 0.0, 0.0, 0.117], ["Ga", 0.1667, 0.3333, 0.117], ["Ga", 0.3333, 0.6667, 0.117], ["Ga", 0.3333, 0.1667, 0.117], ["Ga", 0.5, 0.5, 0.117], ["Ga", 0.6667, 0.8333, 0.117], ["Ga", 0.5, 0.0, 0.117], ["Ga", 0.6667, 0.3333, 0.117], ["Ga", 0.8333, 0.6667, 0.117], ["Ga", 0.8333, 0.1667, 0.117], ["N", 0.1667, 0.6667, 0.1314], ["N", 0.3333, 1.0, 0.1314], ["N", 0.1667, 0.1667, 0.1314], ["N", 0.3333, 0.5, 0.1314], ["N", 0.5, 0.8333, 0.1314], ["N", 0.5, 0.3333, 0.1314], ["N", 0.6667, 0.6667, 0.1314], ["N", 0.8333, 1.0, 0.1314], ["N", 0.6667, 0.1667, 0.1314], ["N", 0.8333, 0.5, 0.1314], ["N", 0.0, 0.8333, 0.1314], ["N", 1.0, 0.3333, 0.1314], ["Ga", 0.1667, 0.6667, 0.1755], ["Ga", 0.3333, 1.0, 0.1755], ["Ga", 0.1667, 0.1667, 0.1755], ["Ga", 0.3333, 0.5, 0.1755], ["Ga", 0.5, 0.8333, 0.1755], ["Ga", 0.5, 0.3333, 0.1755], ["Ga", 0.6667, 0.6667, 0.1755], ["Ga", 0.8333, 1.0, 0.1755], ["Ga", 0.6667, 0.1667, 0.1755], ["Ga", 0.8333, 0.5, 0.1755], ["Ga", 0.0, 0.8333, 0.1755], ["Ga", 1.0, 0.3333, 0.1755], ["N", 0.0, 0.5, 0.1899], ["N", 0.1667, 0.8333, 0.1899], ["N", 0.0, 0.0, 0.1899], ["N", 0.1667, 0.3333, 0.1899], ["N", 0.3333, 0.6667, 0.1899], ["N", 0.3333, 0.1667, 0.1899], ["N", 0.5, 0.5, 0.1899], ["N", 0.6667, 0.8333, 0.1899], ["N", 0.5, 0.0, 0.1899], ["N", 0.6667, 0.3333, 0.1899], ["N", 0.8333, 0.6667, 0.1899], ["N", 0.8333, 0.1667, 0.1899], ["Ga", 0.0, 0.5, 0.234], ["Ga", 0.1667, 0.8333, 0.234], ["Ga", 0.0, 0.0, 0.234], ["Ga", 0.1667, 0.3333, 0.234], ["Ga", 0.3333, 0.6667, 0.234], ["Ga", 0.3333, 0.1667, 0.234], ["Ga", 0.5, 0.5, 0.234], ["Ga", 0.6667, 0.8333, 0.234], ["Ga", 0.5, 0.0, 0.234], ["Ga", 0.6667, 0.3333, 0.234], ["Ga", 0.8333, 0.6667, 0.234], ["Ga", 0.8333, 0.1667, 0.234], ["N", 0.1667, 0.6667, 0.2484], ["N", 0.3333, 1.0, 0.2484], ["N", 0.1667, 0.1667, 0.2484], ["N", 0.3333, 0.5, 0.2484], ["N", 0.5, 0.8333, 0.2484], ["N", 0.5, 0.3333, 0.2484], ["N", 0.6667, 0.6667, 0.2484], ["N", 0.8333, 1.0, 0.2484], ["N", 0.6667, 0.1667, 0.2484], ["N", 0.8333, 0.5, 0.2484], ["N", 0.0, 0.8333, 0.2484], ["N", 1.0, 0.3333, 0.2484], ["H", 0.3333, 1.0, 0.2714], ["H", 0.1667, 0.1667, 0.2714], ["H", 0.3333, 0.5, 0.2714], ["H", 0.5, 0.8333, 0.2714], ["H", 0.6667, 0.6667, 0.2714], ["H", 0.6667, 0.1667, 0.2714], ["H", 0.8333, 0.5, 0.2714], ["H", 0.0, 0.8333, 0.2714], ["H", 1.0, 0.3333, 0.2714], ["O", 0.8306, 0.3394, 0.9072], ["O", 0.0793, 0.2996, 0.9064], ["O", 0.3306, 0.645, 0.7901], ["Sc", 0.9536, 0.4249, 0.8218], ["Sc", 0.4202, 0.3895, 0.8726], ["Sc", 0.1556, 0.474, 0.9338], ["O", 0.2741, 0.3919, 0.8476], ["O", 0.9973, 0.5371, 0.7423], ["Sc", 0.1757, 0.0419, 0.7033], ["O", 0.4235, 0.4131, 0.7304], ["O", 0.243, 0.0372, 0.7708], ["O", 0.7983, 0.2952, 0.7852], ["Sc", 0.5975, 0.1804, 0.8159], ["Sc", 0.2405, 0.9779, 0.8146], ["O", 0.2436, 0.109, 0.8505], ["O", 0.4263, 0.0122, 0.8371], ["O", 0.8013, 0.6448, 0.6736], ["Sc", 0.0394, 0.9727, 0.8618], ["O", 0.3776, 0.5214, 0.9022], ["O", 0.3323, 0.2363, 0.9041], ["O", 0.3229, 0.1798, 0.9593], ["O", 0.2126, 0.8993, 0.9008], ["O", 0.4982, 0.6863, 0.7344], ["O", 0.8471, 0.8137, 0.8457], ["Sc", 0.2725, 0.5537, 0.8681], ["O", 0.1588, 0.3399, 0.676], ["O", 0.479, 0.9284, 0.8992], ["Sc", 0.8256, 0.9704, 0.9346], ["Sc", 0.0273, 0.9875, 0.7634], ["Sc", 0.3867, 0.973, 0.7506], ["O", 0.4811, 0.4842, 0.6732], ["O", 0.9829, 0.0147, 0.6758], ["O", 0.0246, 0.8833, 0.724], ["Sc", 0.8441, 0.5019, 0.9356], ["O", 0.1816, 0.3393, 0.9601], ["O", 0.8132, 0.1247, 0.9577], ["Sc", 0.3748, 0.0768, 0.8784], ["Sc", 0.6082, 0.4642, 0.8153], ["Sc", 0.3351, 0.4926, 0.7002], ["O", 0.0659, 0.354, 0.8037], ["O", 0.3476, 0.6627, 0.9563], ["O", 0.008, 0.0032, 0.9593], ["Sc", 0.9114, 0.2308, 0.8803], ["Ta", 0.6711, 0.7365, 0.7578], ["Sc", 0.3781, 0.2421, 0.7564], ["O", 0.275, 0.7775, 0.7342], ["O", 0.2164, 0.6497, 0.905], ["O", 0.8515, 0.8064, 0.7827], ["O", 0.8696, 0.6768, 0.9581], ["O", 0.0943, 0.8147, 0.842], ["O", 0.2204, 0.0054, 0.6614], ["O", 0.4959, 0.9959, 0.957], ["O", 0.8226, 0.1881, 0.6726], ["Sc", 0.9775, 0.1823, 0.6965], ["Ta", 0.8185, 0.4347, 0.7582], ["O", 0.6697, 0.8161, 0.958], ["O", 0.6757, 0.8312, 0.6748], ["Sc", 0.5094, 0.6403, 0.9356], ["O", 0.7766, 0.5394, 0.7845], ["O", 0.5247, 0.2822, 0.7887], ["O", 0.9191, 0.0915, 0.7807], ["O", 0.4279, 0.7443, 0.8529], ["Sc", 0.0966, 0.6981, 0.8775], ["Sc", 0.7031, 0.3554, 0.8758], ["O", 0.6476, 0.8671, 0.7863], ["Sc", 0.0542, 0.2848, 0.7607], ["Sc", 0.9207, 0.7071, 0.8141], ["Sc", 0.1647, 0.1868, 0.9323], ["Sc", 0.6309, 0.4775, 0.6986], ["O", 0.1773, 0.8331, 0.9593], ["O", 0.9903, 0.9752, 0.9057], ["O", 0.6685, 0.9654, 0.8397], ["O", 0.5624, 0.5819, 0.7856], ["O", 0.5515, 0.0352, 0.7838], ["Sc", 0.8418, 0.8184, 0.699], ["Sc", 0.4627, 0.8499, 0.8098], ["Ta", 0.5888, 0.8791, 0.8763], ["O", 0.6863, 0.3526, 0.7276], ["O", 0.0061, 0.4948, 0.957], ["O", 0.1052, 0.1597, 0.7303], ["Sc", 0.7308, 0.0555, 0.7588], ["O", 0.7743, 0.91, 0.7328], ["O", 0.9344, 0.6699, 0.9021], ["O", 0.2551, 0.3017, 0.7816], ["O", 0.5486, 0.1959, 0.9041], ["O", 0.8846, 0.2218, 0.7322], ["O", 0.6732, 0.3258, 0.9578], ["O", 0.3737, 0.1136, 0.7215], ["O", 0.5351, 0.2973, 0.8483], ["Sc", 0.5233, 0.8358, 0.6988], ["O", 0.9697, 0.1169, 0.8498], ["O", 0.5134, 0.4902, 0.9586], ["O", 0.059, 0.0023, 0.8105], ["O", 0.2037, 0.4883, 0.7435], ["O", 0.6527, 0.7714, 0.8984], ["Sc", 0.6512, 0.1736, 0.6956], ["O", 0.57, 0.559, 0.8503], ["Sc", 0.6643, 0.1434, 0.9318], ["Sc", 0.3697, 0.5069, 0.7682], ["Sc", 0.7383, 0.6518, 0.8755], ["O", 0.648, 0.4757, 0.9041], ["O", 0.5781, 0.0102, 0.727], ["Sc", 0.0318, 0.8415, 0.9334], ["Ta", 0.1856, 0.65, 0.7656], ["O", 0.0362, 0.6083, 0.7968], ["O", 0.7535, 0.0523, 0.9001], ["O", 0.5209, 0.9955, 0.6717], ["O", 0.3612, 0.6666, 0.6763], ["O", 0.7276, 0.6462, 0.7283], ["O", 0.2829, 0.8385, 0.7893], ["Sc", 0.4958, 0.3134, 0.9355], ["Sc", 0.1435, 0.2315, 0.8222], ["O", 0.6364, 0.3233, 0.6717], ["Sc", 0.3255, 0.8339, 0.9325], ["Sc", 0.8324, 0.952, 0.8158], ["O", 0.073, 0.5126, 0.8581], ["O", 0.7838, 0.2679, 0.8465], ["O", 0.8039, 0.542, 0.8436]]}, "structure_after_r2scan": {"lattice_angstrom": [[9.567, 5.524, 0.0], [-9.567, 5.524, 0.0], [0.0, 0.0, 44.397]], "sites_fractional": [["Ga", 0.9995, 0.5033, 0.6257], ["Ga", 0.1728, 0.8567, 0.6325], ["Ga", 0.9978, 0.0041, 0.634], ["Ga", 0.1672, 0.3372, 0.6338], ["Ga", 0.338, 0.671, 0.635], ["Ga", 0.3228, 0.1501, 0.6312], ["Ga", 0.4944, 0.498, 0.6323], ["Ga", 0.6662, 0.8323, 0.6331], ["Ga", 0.5049, 0.0003, 0.6312], ["Ga", 0.6589, 0.3298, 0.6313], ["Ga", 0.8268, 0.6642, 0.6331], ["Ga", 0.8278, 0.168, 0.631], ["N", 0.1682, 0.6767, 0.6214], ["N", 0.3425, 0.9996, 0.6144], ["N", 0.164, 0.1693, 0.6184], ["N", 0.3294, 0.5025, 0.6181], ["N", 0.5006, 0.8314, 0.6175], ["N", 0.4893, 0.3271, 0.6181], ["N", 0.6623, 0.6639, 0.6174], ["N", 0.8316, 0.0019, 0.6178], ["N", 0.666, 0.1697, 0.616], ["N", 0.8302, 0.4996, 0.6177], ["N", 0.9952, 0.8342, 0.619], ["N", 0.0009, 0.3363, 0.6175], ["Ga", 0.1698, 0.6705, 0.5741], ["Ga", 0.3354, 0.0005, 0.5721], ["Ga", 0.1661, 0.1671, 0.5741], ["Ga", 0.3329, 0.5004, 0.5742], ["Ga", 0.5006, 0.8332, 0.574], ["Ga", 0.4978, 0.3323, 0.5739], ["Ga", 0.6657, 0.6667, 0.5739], ["Ga", 0.8328, 0.9995, 0.574], ["Ga", 0.6661, 0.1666, 0.573], ["Ga", 0.8312, 0.5001, 0.5731], ["Ga", 0.9988, 0.8337, 0.5744], ["Ga", 0.0004, 0.3319, 0.5731], ["N", 0.0, 0.5, 0.5591], ["N", 0.1667, 0.8333, 0.5591], ["N", 0.0, 0.0, 0.5591], ["N", 0.1667, 0.3333, 0.5591], ["N", 0.3333, 0.6667, 0.5591], ["N", 0.3333, 0.1667, 0.5591], ["N", 0.5, 0.5, 0.5591], ["N", 0.6667, 0.8333, 0.5591], ["N", 0.5, 0.0, 0.5591], ["N", 0.6667, 0.3333, 0.5591], ["N", 0.8333, 0.6667, 0.5591], ["N", 0.8333, 0.1667, 0.5591], ["Ga", 0.0, 0.5, 0.515], ["Ga", 0.1667, 0.8333, 0.515], ["Ga", 0.0, 0.0, 0.515], ["Ga", 0.1667, 0.3333, 0.515], ["Ga", 0.3333, 0.6667, 0.515], ["Ga", 0.3333, 0.1667, 0.515], ["Ga", 0.5, 0.5, 0.515], ["Ga", 0.6667, 0.8333, 0.515], ["Ga", 0.5, 0.0, 0.515], ["Ga", 0.6667, 0.3333, 0.515], ["Ga", 0.8333, 0.6667, 0.515], ["Ga", 0.8333, 0.1667, 0.515], ["N", 0.1667, 0.6667, 0.5006], ["N", 0.3333, 1.0, 0.5006], ["N", 0.1667, 0.1667, 0.5006], ["N", 0.3333, 0.5, 0.5006], ["N", 0.5, 0.8333, 0.5006], ["N", 0.5, 0.3333, 0.5006], ["N", 0.6667, 0.6667, 0.5006], ["N", 0.8333, 1.0, 0.5006], ["N", 0.6667, 0.1667, 0.5006], ["N", 0.8333, 0.5, 0.5006], ["N", 0.0, 0.8333, 0.5006], ["N", 1.0, 0.3333, 0.5006], ["Ga", 0.1667, 0.6667, 0.4565], ["Ga", 0.3333, 1.0, 0.4565], ["Ga", 0.1667, 0.1667, 0.4565], ["Ga", 0.3333, 0.5, 0.4565], ["Ga", 0.5, 0.8333, 0.4565], ["Ga", 0.5, 0.3333, 0.4565], ["Ga", 0.6667, 0.6667, 0.4565], ["Ga", 0.8333, 1.0, 0.4565], ["Ga", 0.6667, 0.1667, 0.4565], ["Ga", 0.8333, 0.5, 0.4565], ["Ga", 0.0, 0.8333, 0.4565], ["Ga", 1.0, 0.3333, 0.4565], ["N", 0.0, 0.5, 0.4421], ["N", 0.1667, 0.8333, 0.4421], ["N", 0.0, 0.0, 0.4421], ["N", 0.1667, 0.3333, 0.4421], ["N", 0.3333, 0.6667, 0.4421], ["N", 0.3333, 0.1667, 0.4421], ["N", 0.5, 0.5, 0.4421], ["N", 0.6667, 0.8333, 0.4421], ["N", 0.5, 0.0, 0.4421], ["N", 0.6667, 0.3333, 0.4421], ["N", 0.8333, 0.6667, 0.4421], ["N", 0.8333, 0.1667, 0.4421], ["Ga", 0.0, 0.5, 0.398], ["Ga", 0.1667, 0.8333, 0.398], ["Ga", 0.0, 0.0, 0.398], ["Ga", 0.1667, 0.3333, 0.398], ["Ga", 0.3333, 0.6667, 0.398], ["Ga", 0.3333, 0.1667, 0.398], ["Ga", 0.5, 0.5, 0.398], ["Ga", 0.6667, 0.8333, 0.398], ["Ga", 0.5, 0.0, 0.398], ["Ga", 0.6667, 0.3333, 0.398], ["Ga", 0.8333, 0.6667, 0.398], ["Ga", 0.8333, 0.1667, 0.398], ["N", 0.1667, 0.6667, 0.3836], ["N", 0.3333, 1.0, 0.3836], ["N", 0.1667, 0.1667, 0.3836], ["N", 0.3333, 0.5, 0.3836], ["N", 0.5, 0.8333, 0.3836], ["N", 0.5, 0.3333, 0.3836], ["N", 0.6667, 0.6667, 0.3836], ["N", 0.8333, 1.0, 0.3836], ["N", 0.6667, 0.1667, 0.3836], ["N", 0.8333, 0.5, 0.3836], ["N", 0.0, 0.8333, 0.3836], ["N", 1.0, 0.3333, 0.3836], ["H", 0.3333, 1.0, 0.3606], ["H", 0.1667, 0.1667, 0.3606], ["H", 0.3333, 0.5, 0.3606], ["H", 0.5, 0.8333, 0.3606], ["H", 0.6667, 0.6667, 0.3606], ["H", 0.6667, 0.1667, 0.3606], ["H", 0.8333, 0.5, 0.3606], ["H", 0.0, 0.8333, 0.3606], ["H", 1.0, 0.3333, 0.3606], ["Ga", 0.0015, 0.4994, 0.999], ["Ga", 0.1682, 0.8332, 0.0009], ["Ga", 0.0021, 0.0014, 0.0015], ["Ga", 0.1694, 0.3339, 0.0013], ["Ga", 0.3365, 0.6669, 0.9992], ["Ga", 0.3304, 0.1653, 0.0001], ["Ga", 0.5019, 0.4977, 0.0004], ["Ga", 0.6673, 0.8316, 0.9998], ["Ga", 0.4996, 1.0, 0.9987], ["Ga", 0.6679, 0.3318, 0.0006], ["Ga", 0.8373, 0.6698, 0.9996], ["Ga", 0.833, 0.1627, 0.9991], ["N", 0.1689, 0.6651, 0.0139], ["N", 0.3347, 0.0009, 0.0144], ["N", 0.1668, 0.1674, 0.0156], ["N", 0.3369, 0.5019, 0.0146], ["N", 0.5012, 0.8339, 0.0138], ["N", 0.501, 0.3313, 0.0145], ["N", 0.6689, 0.6657, 0.0143], ["N", 0.833, 0.9977, 0.0147], ["N", 0.6675, 0.1652, 0.014], ["N", 0.8352, 0.5004, 0.0138], ["N", 0.0026, 0.8347, 0.015], ["N", 0.9989, 0.3315, 0.0138], ["Ga", 0.1671, 0.6662, 0.0581], ["Ga", 0.334, 0.0005, 0.0582], ["Ga", 0.1668, 0.1668, 0.0589], ["Ga", 0.3341, 0.5008, 0.0584], ["Ga", 0.5001, 0.8336, 0.0579], ["Ga", 0.5001, 0.333, 0.0584], ["Ga", 0.6672, 0.6667, 0.0582], ["Ga", 0.8331, 0.9998, 0.0584], ["Ga", 0.6666, 0.1661, 0.058], ["Ga", 0.8338, 0.5002, 0.058], ["Ga", 0.0003, 0.8335, 0.0586], ["Ga", 0.9993, 0.3329, 0.058], ["N", 0.0, 0.5, 0.0729], ["N", 0.1667, 0.8333, 0.0729], ["N", 0.0, 0.0, 0.0729], ["N", 0.1667, 0.3333, 0.0729], ["N", 0.3333, 0.6667, 0.0729], ["N", 0.3333, 0.1667, 0.0729], ["N", 0.5, 0.5, 0.0729], ["N", 0.6667, 0.8333, 0.0729], ["N", 0.5, 0.0, 0.0729], ["N", 0.6667, 0.3333, 0.0729], ["N", 0.8333, 0.6667, 0.0729], ["N", 0.8333, 0.1667, 0.0729], ["Ga", 0.0, 0.5, 0.117], ["Ga", 0.1667, 0.8333, 0.117], ["Ga", 0.0, 0.0, 0.117], ["Ga", 0.1667, 0.3333, 0.117], ["Ga", 0.3333, 0.6667, 0.117], ["Ga", 0.3333, 0.1667, 0.117], ["Ga", 0.5, 0.5, 0.117], ["Ga", 0.6667, 0.8333, 0.117], ["Ga", 0.5, 0.0, 0.117], ["Ga", 0.6667, 0.3333, 0.117], ["Ga", 0.8333, 0.6667, 0.117], ["Ga", 0.8333, 0.1667, 0.117], ["N", 0.1667, 0.6667, 0.1314], ["N", 0.3333, 1.0, 0.1314], ["N", 0.1667, 0.1667, 0.1314], ["N", 0.3333, 0.5, 0.1314], ["N", 0.5, 0.8333, 0.1314], ["N", 0.5, 0.3333, 0.1314], ["N", 0.6667, 0.6667, 0.1314], ["N", 0.8333, 1.0, 0.1314], ["N", 0.6667, 0.1667, 0.1314], ["N", 0.8333, 0.5, 0.1314], ["N", 0.0, 0.8333, 0.1314], ["N", 1.0, 0.3333, 0.1314], ["Ga", 0.1667, 0.6667, 0.1755], ["Ga", 0.3333, 1.0, 0.1755], ["Ga", 0.1667, 0.1667, 0.1755], ["Ga", 0.3333, 0.5, 0.1755], ["Ga", 0.5, 0.8333, 0.1755], ["Ga", 0.5, 0.3333, 0.1755], ["Ga", 0.6667, 0.6667, 0.1755], ["Ga", 0.8333, 1.0, 0.1755], ["Ga", 0.6667, 0.1667, 0.1755], ["Ga", 0.8333, 0.5, 0.1755], ["Ga", 0.0, 0.8333, 0.1755], ["Ga", 1.0, 0.3333, 0.1755], ["N", 0.0, 0.5, 0.1899], ["N", 0.1667, 0.8333, 0.1899], ["N", 0.0, 0.0, 0.1899], ["N", 0.1667, 0.3333, 0.1899], ["N", 0.3333, 0.6667, 0.1899], ["N", 0.3333, 0.1667, 0.1899], ["N", 0.5, 0.5, 0.1899], ["N", 0.6667, 0.8333, 0.1899], ["N", 0.5, 0.0, 0.1899], ["N", 0.6667, 0.3333, 0.1899], ["N", 0.8333, 0.6667, 0.1899], ["N", 0.8333, 0.1667, 0.1899], ["Ga", 0.0, 0.5, 0.234], ["Ga", 0.1667, 0.8333, 0.234], ["Ga", 0.0, 0.0, 0.234], ["Ga", 0.1667, 0.3333, 0.234], ["Ga", 0.3333, 0.6667, 0.234], ["Ga", 0.3333, 0.1667, 0.234], ["Ga", 0.5, 0.5, 0.234], ["Ga", 0.6667, 0.8333, 0.234], ["Ga", 0.5, 0.0, 0.234], ["Ga", 0.6667, 0.3333, 0.234], ["Ga", 0.8333, 0.6667, 0.234], ["Ga", 0.8333, 0.1667, 0.234], ["N", 0.1667, 0.6667, 0.2484], ["N", 0.3333, 1.0, 0.2484], ["N", 0.1667, 0.1667, 0.2484], ["N", 0.3333, 0.5, 0.2484], ["N", 0.5, 0.8333, 0.2484], ["N", 0.5, 0.3333, 0.2484], ["N", 0.6667, 0.6667, 0.2484], ["N", 0.8333, 1.0, 0.2484], ["N", 0.6667, 0.1667, 0.2484], ["N", 0.8333, 0.5, 0.2484], ["N", 0.0, 0.8333, 0.2484], ["N", 1.0, 0.3333, 0.2484], ["H", 0.3333, 1.0, 0.2714], ["H", 0.1667, 0.1667, 0.2714], ["H", 0.3333, 0.5, 0.2714], ["H", 0.5, 0.8333, 0.2714], ["H", 0.6667, 0.6667, 0.2714], ["H", 0.6667, 0.1667, 0.2714], ["H", 0.8333, 0.5, 0.2714], ["H", 0.0, 0.8333, 0.2714], ["H", 1.0, 0.3333, 0.2714], ["O", 0.8248, 0.3441, 0.9071], ["O", 0.0719, 0.3028, 0.9063], ["O", 0.3203, 0.6512, 0.7901], ["Sc", 0.9443, 0.4341, 0.822], ["Sc", 0.4057, 0.3911, 0.8723], ["Sc", 0.1515, 0.4768, 0.9334], ["O", 0.2634, 0.3982, 0.8472], ["O", 0.9869, 0.5453, 0.7422], ["Sc", 0.1671, 0.0458, 0.7034], ["O", 0.408, 0.4159, 0.7313], ["O", 0.2333, 0.0435, 0.7715], ["O", 0.7923, 0.3064, 0.7849], ["Sc", 0.5884, 0.1855, 0.8163], ["Sc", 0.2315, 0.984, 0.8152], ["O", 0.2352, 0.1162, 0.851], ["O", 0.4174, 0.0181, 0.8373], ["O", 0.8005, 0.6486, 0.6739], ["Sc", 0.0305, 0.9806, 0.8618], ["O", 0.3672, 0.5233, 0.9024], ["O", 0.3281, 0.2413, 0.9044], ["O", 0.3193, 0.1829, 0.9594], ["O", 0.2081, 0.9054, 0.9013], ["O", 0.488, 0.6879, 0.7342], ["O", 0.8368, 0.819, 0.846], ["Sc", 0.2657, 0.5622, 0.868], ["O", 0.1582, 0.3425, 0.6759], ["O", 0.4717, 0.932, 0.8987], ["Sc", 0.8213, 0.9758, 0.9347], ["Sc", 0.0201, 0.995, 0.7639], ["Sc", 0.3774, 0.9793, 0.7507], ["O", 0.4791, 0.4847, 0.6735], ["O", 0.9797, 0.0182, 0.6758], ["O", 0.0158, 0.8888, 0.7247], ["Sc", 0.84, 0.5072, 0.9354], ["O", 0.1767, 0.3423, 0.9601], ["O", 0.8093, 0.1286, 0.958], ["Sc", 0.3688, 0.0839, 0.8786], ["Sc", 0.5981, 0.4694, 0.8158], ["Sc", 0.3335, 0.4985, 0.7004], ["O", 0.0541, 0.36, 0.8036], ["O", 0.3441, 0.6664, 0.9563], ["O", 0.0039, 0.0063, 0.9596], ["Sc", 0.9035, 0.236, 0.8801], ["Ta", 0.6598, 0.737, 0.7582], ["Sc", 0.3671, 0.2473, 0.757], ["O", 0.2625, 0.7845, 0.7342], ["O", 0.2111, 0.6554, 0.9051], ["O", 0.8411, 0.8136, 0.7825], ["O", 0.8669, 0.6803, 0.9586], ["O", 0.0846, 0.8223, 0.8424], ["O", 0.2175, 0.0054, 0.6619], ["O", 0.493, 0.9992, 0.9571], ["O", 0.8257, 0.1937, 0.6716], ["Sc", 0.9759, 0.1874, 0.6965], ["Ta", 0.8093, 0.4465, 0.7588], ["O", 0.667, 0.8186, 0.958], ["O", 0.6737, 0.8326, 0.6744], ["Sc", 0.504, 0.6439, 0.9354], ["O", 0.7658, 0.5489, 0.7855], ["O", 0.5134, 0.2876, 0.7895], ["O", 0.9085, 0.097, 0.7805], ["O", 0.4225, 0.7502, 0.8528], ["Sc", 0.092, 0.7069, 0.8777], ["Sc", 0.6948, 0.3602, 0.8761], ["O", 0.6357, 0.8686, 0.7862], ["Sc", 0.0394, 0.2906, 0.7607], ["Sc", 0.9102, 0.715, 0.8147], ["Sc", 0.1598, 0.1899, 0.9322], ["Sc", 0.6322, 0.4812, 0.6981], ["O", 0.173, 0.8359, 0.9595], ["O", 0.9862, 0.9821, 0.906], ["O", 0.6608, 0.9741, 0.8396], ["O", 0.5488, 0.5846, 0.7859], ["O", 0.5438, 0.0412, 0.784], ["Sc", 0.8341, 0.8208, 0.6996], ["Sc", 0.4533, 0.8536, 0.8098], ["Ta", 0.5839, 0.8864, 0.8762], ["O", 0.6777, 0.3579, 0.7282], ["O", 0.0021, 0.4976, 0.957], ["O", 0.0936, 0.1631, 0.7306], ["Sc", 0.7178, 0.0557, 0.7589], ["O", 0.758, 0.9097, 0.7322], ["O", 0.9299, 0.6762, 0.9024], ["O", 0.2387, 0.3041, 0.7812], ["O", 0.5437, 0.2002, 0.9045], ["O", 0.8681, 0.221, 0.7308], ["O", 0.6693, 0.3289, 0.958], ["O", 0.3611, 0.119, 0.7222], ["O", 0.5256, 0.301, 0.849], ["Sc", 0.5246, 0.8426, 0.6991], ["O", 0.959, 0.1218, 0.8497], ["O", 0.5083, 0.4941, 0.9586], ["O", 0.0476, 0.0069, 0.811], ["O", 0.1913, 0.494, 0.7438], ["O", 0.6427, 0.7744, 0.8981], ["Sc", 0.6625, 0.1821, 0.6968], ["O", 0.5605, 0.5613, 0.8512], ["Sc", 0.6608, 0.1495, 0.9321], ["Sc", 0.3555, 0.5102, 0.7686], ["Sc", 0.7304, 0.6559, 0.8759], ["O", 0.6468, 0.482, 0.9051], ["O", 0.5679, 0.014, 0.7272], ["Sc", 0.0275, 0.8458, 0.9337], ["Ta", 0.1756, 0.6574, 0.7656], ["O", 0.0258, 0.6171, 0.7967], ["O", 0.7471, 0.057, 0.9004], ["O", 0.5287, 0.0038, 0.6717], ["O", 0.362, 0.6735, 0.6762], ["O", 0.7188, 0.6476, 0.7287], ["O", 0.2746, 0.8453, 0.7895], ["Sc", 0.4921, 0.3186, 0.9355], ["Sc", 0.132, 0.239, 0.8219], ["O", 0.6425, 0.3277, 0.6719], ["Sc", 0.3208, 0.8386, 0.9324], ["Sc", 0.8223, 0.9574, 0.8158], ["O", 0.0676, 0.5232, 0.8577], ["O", 0.7763, 0.2757, 0.8464], ["O", 0.795, 0.5483, 0.8442]]}, "definitions": "The barrier for holes is the channel's valence edge less the insulator's, and that for electrons is the insulator's conduction edge less the channel's. By our own rule, the glass's valence edge passes over one filled level for every 20 anions, which in oxides usually puts it 0.2 to 0.7 eV under the highest, and with nitrogen can put it further. Its conduction edge passes over up to as many empty levels that are spread over fewer than ten atoms.", "run_times": ["r²SCAN and HSE06 on the channel's crystal (4 atoms): 11 s on 16 vCPUs (Intel Xeon).", "melt, quench and vibrations of the glass with PET-MAD, 6 runs (104 atoms): 927 to 2,133 s each on 4 vCPUs (AMD EPYC, Intel Xeon).", "r²SCAN relaxation of the glass in the DFT code, 6 runs (104 atoms): 109 to 692 s each on 16 vCPUs (AMD EPYC, Intel Xeon).", "levels of the glass in the DFT code, once with HSE06 and twice with dielectric-dependent PBE0, 6 runs (104 atoms): 247 to 506 s each on 16 vCPUs (AMD EPYC, Intel Xeon).", "melt and quench of the insulator on the channel with PET-MAD, 10 runs (286 atoms): 874 to 1,644 s each on 16 vCPUs (AMD EPYC, Intel Xeon).", "r²SCAN relaxation of the stack in the DFT code, 10 runs (376 atoms): 306 to 692 s each on 16 vCPUs (AMD EPYC, Intel Xeon)."]}